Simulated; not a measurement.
{"formula": "Zr3Fe2Co", "space_group": "Cmmm", "property": "relaxed structure and formation energy", "method": {"name": "r²SCAN", "program": "dft", "known_error": "On magnetic metals in our tests, it missed measured formation enthalpies by 0.08 eV per atom and volumes by 2% on average. Its competing phases and elements may have used any of our builds. Put on one zero, their energies agreed within 0.13 meV per atom in nine of ten, but about one magnetic run in fifty ended in another state."}, "notes": ["A learned potential took the relaxation's first steps, and DFT finished it. No distortion of lower symmetry was looked for, except any that an order of spins or orbitals brings, so the crystal may be unstable against one.", "The hull is built from a list of measured and predicted phases of these elements, in the same method. Most of those were relaxed by a learned potential and then loosely by DFT, which in a few left the potential's cell as it was.", "In our tests the cohesive energies of 22 transition metals missed by 0.4 eV per atom on average, and a compound carries its elements' errors in proportion.", "The states at the Fermi level are averaged over about 0.1 eV.", "A label such as Zr1 counts that element's sites, in the structure's order.", "The formation energy is relative to ω-Zr (lower in r²SCAN than its usual form), ferromagnetic bcc Fe and ferromagnetic fcc Co (lower in r²SCAN than its usual form).", "Our list of phases has no other structure of this formula, so none was compared.", "r²SCAN puts the magnetic metals Cr, Fe and Co too low in energy beside many of their compounds, so one that has been made can seem unstable, most of all where that element is among its competing phases. In our tests, the formation energies of CoSb, Co₂P, Zr₂Co, HfCo₂, FeGe, FeSi and Cr₃Si lay about 0.1 to 0.2 eV per atom above measured ones, but those of Pt's alloys with Cr or Fe (CrPt₃, FePt, FePt₃ and Fe₃Pt) lay about as far below.", "r²SCAN can give a metal moments that are too large, or that the real one lacks, and can choose the wrong order."], "structure": {"cell": {"a": 4.528, "b": 13.582, "c": 3.197}, "sites": [["Zr", "2a", 0, 0, 0], ["Zr", "4i", 0, 0.3321, 0], ["Fe", "4j", 0, 0.1657, 0.5], ["Co", "2c", 0.5, 0, 0.5]], "relaxed_in": "r²SCAN", "before_relaxation": {"source": "a calculated one from the Alexandria database", "space_group": "Cmmm", "cell": {"a": 4.509, "b": 13.494, "c": 3.182}, "sites": [["Zr", "2a", 0, 0, 0], ["Zr", "4i", 0, 0.332, 0], ["Fe", "4j", 0, 0.1664, 0.5], ["Co", "2c", 0.5, 0, 0.5]]}}, "values": {"formation_energy_eV_per_atom": -0.128, "energy_above_hull_meV_per_atom": 78, "cohesive_energy_eV_per_atom": 5.32, "band_gap_eV": 0.0, "states_at_fermi_level_per_eV_per_atom": 0.65, "unenhanced_sommerfeld_coefficient_mJ_per_K2_per_mol_of_atoms": 1.52, "density_g_per_cm3": 7.5, "volume_Å3_per_atom": 16.39, "magnetic_order": "ferromagnetic", "kind_of_order_is_decided_in_this_method": true, "net_moment_μB_per_formula_unit": 1.88, "dimensions_of_bonding": 3, "is_polar": false, "nearest_neighbours_Å": {"Zr–Fe": 2.76, "Zr–Co": 2.77}, "neighbours": {"Zr1": "4 Fe at 2.76 Å, 4 Co at 2.77 Å and 6 Zr (2 at 3.20 and 4 at 3.21 Å)", "Zr2": "6 Fe at 2.77 Å, 2 Co at 2.78 Å and 6 Zr (2 at 3.18, 2 at 3.20 and 2 at 3.21 Å)", "Fe": "8 Zr (2 at 2.76 and 6 at 2.77 Å), 2 Co at 3.19 Å and 4 Fe (2 at 3.20 and 2 at 3.22 Å)", "Co": "8 Zr (4 at 2.77 and 4 at 2.78 Å), 4 Fe at 3.19 Å and 2 Co at 3.20 Å"}, "lowest_mixture_of_other_formulas": [{"formula": "ZrFe2", "space_group": "Fd-3m", "share_of_atoms": 0.5, "formation_energy_eV_per_atom": -0.199, "structure_is_from": "the Materials Project"}, {"formula": "ZrCo", "space_group": "Pm-3m", "share_of_atoms": 0.333, "formation_energy_eV_per_atom": -0.318, "structure_is_from": "the Materials Project"}, {"formula": "Zr", "share_of_atoms": 0.167}], "energy_above_that_mixture_meV_per_atom": 78}, "run_times": {"relaxation_and_ground_state": ["The learned potential PET-OMat, first guess at the structure, which DFT may not use (6 atoms): 9 s on 4 vCPUs (AMD EPYC).", "r²SCAN single point, 3 runs (6 atoms, spin-polarised): from 17 s (105 k-points) to 23 s (432 k-points, light settings) on 4 vCPUs (AMD EPYC), summing to 62 s.", "r²SCAN single point (12 atoms, 216 k-points, spin-polarised, light settings): 1.8 min on 16 vCPUs (AMD EPYC).", "r²SCAN relaxation, 6 runs (spin-polarised): from 11 s (6 atoms, 384 k-points, 7 steps) to 44 s (12 atoms, 480 k-points, 4 steps) on 16 vCPUs, summing to 2.5 min.", "r²SCAN single point, 9 runs (6 atoms): from 8 s (432 k-points, light settings) to 51 s (432 k-points, spin-polarised, light settings) on 4 vCPUs (AMD EPYC), summing to 2.8 min.", "r²SCAN single point, 16 runs (spin-polarised): from 8 s (12 atoms, 216 k-points, light settings) to 45 s (12 atoms, 480 k-points) on 16 vCPUs, summing to 4.7 min.", "r²SCAN single point with band energies (6 atoms, 960 k-points, bands at 359 k-points, spin-polarised): 13 s on 16 vCPUs (AMD EPYC).", "Together these used 2.7 vCPU-hours."]}}